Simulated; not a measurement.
{"formula": "Ba12CuAu5", "space_group": "C2/m", "property": "electric field gradients and quadrupole couplings", "method": {"name": "r²SCAN+rVV10", "program": "dft", "known_error": "These runs use the DFT code's usual PAW data, as the ground state did."}, "notes": ["The gradients are for atoms at rest. Vzz is the tensor's principal value of largest size. A coupling is the size of eQVzz/h, for the isotope's tabulated quadrupole moment Q (Stone, IAEA, INDC(NDS)-0833, 2021). A site's number counts its element's sites in the structure's order.", "Spin–orbit coupling is left out, which can move the gradients at and beside Au. In our tests it moved some heavy elements' by next to nothing, and Bi's in Bi₂Se₃ by over half.", "The gradients are those of the magnetic state, whose order, uneven filling of the orbitals or slight distortion can give a site a gradient or an asymmetry that the structure's symmetry forbids. Where it makes a site's atoms differ, the largest is given. An NQR line leaves out the hyperfine field of that order, which would split it."], "caution": "Some of these results are doubtful; see the notes after them.", "values": {"sites": {"Ba1": {"Vzz_1e21_V_per_m2": 0.34, "asymmetry": 0.28, "isotope": "137Ba", "quadrupole_coupling_size_MHz": 1.96, "highest_NQR_line_MHz": 0.995}, "Ba2": {"Vzz_1e21_V_per_m2": 1.23, "asymmetry": 0.43, "isotope": "137Ba", "quadrupole_coupling_size_MHz": 7.02, "highest_NQR_line_MHz": 3.61}, "Ba3": {"Vzz_1e21_V_per_m2": 1.26, "asymmetry": 0.47, "isotope": "137Ba", "quadrupole_coupling_size_MHz": 7.19, "highest_NQR_line_MHz": 3.73}, "Ba4": {"Vzz_1e21_V_per_m2": 0.3, "asymmetry": 0.17, "isotope": "137Ba", "quadrupole_coupling_size_MHz": 1.71, "highest_NQR_line_MHz": 0.857}, "Cu": {"Vzz_1e21_V_per_m2": 0.26, "asymmetry": 0.19, "isotope": "63Cu", "quadrupole_coupling_size_MHz": 1.36, "highest_NQR_line_MHz": 0.683}, "Au1": {"Vzz_1e21_V_per_m2": 4.33, "asymmetry": 0.16, "Vzz_axis": "at 55° to its shortest bond (to Ba)", "isotope": "197Au", "quadrupole_coupling_size_MHz": 57.2, "highest_NQR_line_MHz": 28.7}, "Au2": {"Vzz_1e21_V_per_m2": 0.63, "asymmetry": 0.18, "Vzz_axis": "at 54° to its shortest bond (to Ba)", "isotope": "197Au", "quadrupole_coupling_size_MHz": 8.27, "highest_NQR_line_MHz": 4.16}, "Au3": {"Vzz_1e21_V_per_m2": 4.34, "asymmetry": 0.08, "Vzz_axis": "at 55° to its shortest bond (to Ba)", "isotope": "197Au", "quadrupole_coupling_size_MHz": 57.4, "highest_NQR_line_MHz": 28.7}}}, "structure": {"cell": {"a": 8.149, "b": 14.096, "c": 15.262, "beta": 100.33}, "sites": [["Ba", "4i", 0.1268, 0, 0.381], ["Ba", "4i", 0.2913, 0, 0.8823], ["Ba", "8j", 0.205, 0.1654, 0.1177], ["Ba", "8j", 0.1266, 0.3333, 0.3803], ["Cu", "2a", 0, 0, 0], ["Au", "2d", 0, 0.5, 0.5], ["Au", "4g", 0, 0.3333, 0], ["Au", "4h", 0, 0.1668, 0.5]], "relaxed_in": "r²SCAN+rVV10", "starting_structure": "a calculated one from the Alexandria database"}, "ground_state": {"method": "r²SCAN+rVV10", "program": "dft", "energy_above_hull_meV_per_atom": 34, "magnetic_order": "ferromagnetic", "kind_of_order_is_decided_in_this_method": false}, "notes_on_the_results": {"notes": ["At Au1, a coarser mesh of k-points changes the gradient by 5%.", "At Au2, a coarser mesh of k-points changes the gradient by 9%.", "At Au3, a coarser mesh of k-points changes the gradient by 5%.", "The gradient at Au1, Au2 and Au3 is less sure than the known error says. Those of linear gold(I) were 11 to 38% too small, and those of square-planar gold(III) up to 1.9 mm/s off, most of all where the measured one is near zero.", "At Ba1, Ba2, Ba3, Ba4 and Cu, a coarser mesh of k-points may change the gradient by up to a quarter, or by 0.04 × 10²¹ V/m² where it is small.", "The remaining notes are on the crystal's structure and ground state.", "The magnetic order is undecided, since no order with opposed spins was tried. DFT often gives a metal weak moments that the real one lacks, so this one's may not be real."]}, "run_times": {"this_property": ["r²SCAN+rVV10 single point with electric field gradients (18 atoms, 252 k-points, spin-polarised): 16 min on 16 vCPUs (Intel Xeon).", "r²SCAN+rVV10 single point with electric field gradients on a coarser k-mesh as a check (18 atoms, 135 k-points, spin-polarised): 9.7 min on 16 vCPUs (Intel Xeon).", "Together these used 6.8 vCPU-hours."]}}